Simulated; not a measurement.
{"formula": "Mg", "space_group": "P6_3/mmc", "property": "the optical frequencies, with the atoms that move in each", "method": {"name": "lattice dynamics at Γ, starting from the crystal as relaxed in revPBE+D3", "program": "our DFT code", "run_in": "revPBE+D3", "as_run": ["Our DFT code calculated the vibrations at Γ by perturbation theory in revPBE+D3, for the relaxed crystal."], "in_general": "The harmonic frequencies at the zone centre of the primitive cell are calculated in the ground state's own method and magnetic order, for a metal or an insulator. They leave out the longitudinal shift, anharmonicity and the rest of the zone, so they can't show that a crystal is stable. Against 15 or more crystals' measurements, r²SCAN's and HSE06's highest frequency was typically 2 or 3% off, more if soft. Our DFT code gives the force constants, or VASP the forces on displaced atoms, from which our own scripts take them. The scripts impose the crystal's symmetry and the acoustic sum rule, and find the modes."}, "notes": ["Our DFT code calculated the vibrations at Γ by perturbation theory in revPBE+D3, for the relaxed crystal."], "structure": {"cell": {"a": 3.115, "c": 5.055}, "sites": [["Mg", "2c", "1/3", "2/3", 0.25]], "relaxed_in": "revPBE+D3", "starting_structure": "a measured one from the Crystallography Open Database"}, "values": {"lowest_optical_vibration_at_Γ_in_cm⁻¹": 138, "highest_vibration_at_Γ_without_the_longitudinal_shift_in_cm⁻¹": 290}, "notes_on_the_results": {"notes": ["Optical vibrations at Γ in cm⁻¹: 138 (×2), 290.", "The root mean square of all the frequencies at Γ, with the three acoustic ones as zero, is 143 cm⁻¹."]}, "run_times": {"this_calculation": ["Our DFT code, revPBE+D3 DFPT Γ-point phonons with their ground state (2 atoms, 5,733 k-points): 8 s on 16 vCPUs (AMD EPYC)."]}}